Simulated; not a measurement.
{"formula": "CsYCdBr6", "space_group": "P312", "property": "band gap under pressure", "method": {"name": "r²SCAN+rVV10, from cells of slightly less and more volume with the shape and atoms relaxed, at 0 K", "program": "dft", "known_error": "In our tests of r²SCAN on nine mostly stiff crystals without moments, the gap's dE/d ln V was on average 1.0 eV from the measured one and its dE/dP 7 meV per GPa, though a soft crystal's error per GPa can be many times that."}, "notes": ["The remaining notes are on the crystal's structure and ground state.", "The gap of a halide in r²SCAN+rVV10 is typically 25 to 35% too narrow, by our tests."], "caution": "Some of these results are doubtful; see the notes after them.", "structure": {"cell": {"a": 7.17, "c": 7.988}, "sites": [["Cs", "1a", 0, 0, 0], ["Y", "1d", "1/3", "2/3", 0.5], ["Cd", "1f", "2/3", "1/3", 0.5], ["Br", "6l", -0.002, 0.3696, 0.7029]], "relaxed_in": "r²SCAN+rVV10", "starting_structure": "a calculated one from the Alexandria database"}, "values": {"gap_slope_with_pressure_meV_per_GPa": null, "gap_slope_with_log_volume_eV": null, "least_direct_gap_slope_with_log_volume_eV": null, "hydrostatic_bulk_modulus_GPa": 11.9}, "ground_state": {"method": "r²SCAN+rVV10", "program": "dft", "energy_above_hull_meV_per_atom": 46, "band_gap_eV": 3.98, "magnetic_order": "none"}, "notes_on_the_results": {"notes": ["With 2% less and more volume (steps of 0.02 in ln V), and the shape and atoms relaxed, the pressure changes by +0.23 and −0.24 GPa, which is a bulk modulus of 11.9 GPa. Each 1% of volume changes a by 0.00% and c by 1.01%.", "The r²SCAN+rVV10 gap changes by −13 meV when squeezed and by +4 meV when stretched. Those make no single slope. The squeezed side alone gives a dE/d ln V of 0.66 eV and the stretched side 0.22, and neither counts as a result.", "The least direct gap changes by −12 meV when squeezed and by +3 meV when stretched. Those make no single slope. The squeezed side alone gives a dE/d ln V of 0.58 eV and the stretched side 0.16, and neither counts as a result."]}, "run_times": {"this_property": ["r²SCAN+rVV10 relaxation in a fixed cell, 7 runs (9 atoms, 150 k-points): from 11 s (1 step) to 29 s (5 steps) on 16 vCPUs (Intel Xeon), summing to 2.1 min.", "r²SCAN+rVV10 single point with band energies, 3 runs (9 atoms, 48 k-points, bands at 14 k-points): 46 to 47 s each on 4 vCPUs (Intel Xeon), summing to 2.3 min.", "Together these used 43 vCPU-minutes."]}}